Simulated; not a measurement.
{"formula": "MgTiO3", "space_group": "R-3", "property": "an insulator's quasiparticle gap, as photoemission measures it", "method": {"name": "G₀W₀, starting from the crystal as relaxed in r²SCAN", "program": "dft", "settings": {"start": "PBE"}, "as_run": ["G₀W₀ from PBE, by the DFT code, on the structure that r²SCAN relaxed in the DFT code, with the screening's full dependence on frequency and without spin–orbit coupling or phonons."], "by_quantity": ["band gap, least direct gap: G₀W₀ from PBE"], "in_general": "One step of many-body perturbation theory corrects a starting functional's band edges for screened exchange and correlation. Excitons, phonons and spin–orbit coupling, which usually lower absorption edges, are left out. Started from r²SCAN it averaged 0.1 eV above 24 simple solids' measured gaps, and started from HSE06 0.3, scattering by 0.2. Those tests extrapolated the basis, where this calculation takes the DFT code's correction for it, and their errors needn't hold where compact d or f levels form a band edge. The DFT code calculates the quasiparticle levels. Our own scripts extrapolate them in k-points, apply the DFT code's correction for the incomplete basis, interpolate the corrections onto the crystal's denser bands, and for heavy atoms may estimate spin–orbit coupling from its effect in r²SCAN.", "caveats": ["One step of GW depends on its start. From PBE it usually leaves gaps too narrow, most with shallow filled d levels, or where it more than doubles PBE's gap."]}, "notes": ["G₀W₀ from PBE, by the DFT code, on the structure that r²SCAN relaxed in the DFT code, with the screening's full dependence on frequency and without spin–orbit coupling or phonons."], "caution": "Some of these results are doubtful; see the notes after them.", "structure": {"cell": {"a": 5.054, "c": 13.879}, "sites": [["Mg", "6c", 0, 0, 0.1454], ["Ti", "6c", 0, 0, 0.356], ["O", "18f", 0.0177, 0.3717, 0.92]], "relaxed_in": "r²SCAN", "starting_structure": "a measured one from the Crystallography Open Database"}, "values": {"band_gap_by_G₀W₀_from_PBE_in_eV": 5.68, "least_direct_gap_by_G₀W₀_from_PBE_in_eV": 5.69, "excess_of_the_least_direct_gap_over_the_band_gap_by_G₀W₀_from_PBE_in_eV": 0}, "notes_on_the_results": {"notes": ["Band gap by G₀W₀: 5.68 eV, direct, at a point near k = (0.45, −0.44, 0.26). Other k-points, in another valley or along a flat band, lie so near an edge in energy that whether the gap is direct is too close to tell. Taken at face value, the valence band is 0.01 eV lower at Γ than at a point near k = (0.45, −0.44, 0.26), and the conduction band is about as high at a point near k = (0.17, 0.33, 0.58) as at a point near k = (0.45, −0.44, 0.26). Here k is in the reciprocal axes of the conventional cell.", "In PBE, G₀W₀'s two edge states lie 3.66 eV apart. With bare exact exchange in place of PBE's exchange and correlation they would lie 16.6 eV apart, so screening takes back 10.9 eV. The quasiparticles' weights Z are 0.74 at the top and 0.74 at the bottom.", "Convergence: 64 k-points, with the screening and the empty bands cut off at 100 eV, give an unconverged 5.75 eV between the final edge states. Extrapolating the mesh, from 27 and 64 points, changes that by 0.00 eV. The DFT code's own correction for the incomplete basis, taken from two further runs on that finer mesh, one without it and one with it and with the program's own choice of bands and screening cutoff, changes those states' separation by −0.07 eV. An edge lies between the mesh's points, where the correction is interpolated. The numerical error is about ±0.25 eV, mostly from the basis. That error's share from the basis isn't measured for this crystal, but is taken as 40% of the correction, and at least 0.25 eV.", "The compact d levels of Ti converge very slowly with the basis in GW, so where they form a band edge, the gap rests on the DFT code's correction for that basis, and may be off by a few tenths of an eV. But its accuracy isn't established for Ti, where the error may be larger."], "on_the_method": {"caveats": ["The compact d levels of Ti converge very slowly with the basis in GW, so where they form a band edge, the gap rests on the DFT code's correction for that basis, and may be off by a few tenths of an eV. But its accuracy isn't established for Ti, where the error may be larger.", "An edge lies between the mesh's points, where the correction is interpolated. The numerical error is about ±0.25 eV, mostly from the basis. That error's share from the basis isn't measured for this crystal, but is taken as 40% of the correction, and at least 0.25 eV."], "uncertainty_of_the_calculation": {"band gap": "0.25 eV"}}}, "run_times": {"this_calculation": ["G₀W₀@PBE quasiparticle energies with their ground state, 2 runs (10 atoms, 272 bands, 100 eV screening cutoff): 2.0 min (3×3×3 k-mesh) and 6.1 min (4×4×4 k-mesh) on 4 vCPUs (AMD EPYC).", "G₀W₀@PBE quasiparticle energies without the basis correction, with their ground state (10 atoms, 4×4×4 k-mesh, 272 bands, 100 eV screening cutoff): 93 s on 4 vCPUs (Intel Xeon).", "G₀W₀@PBE quasiparticle energies with the basis correction, with their ground state (10 atoms, 4×4×4 k-mesh, 209 bands, 101 eV screening cutoff): 1.7 min on 4 vCPUs (Intel Xeon).", "r²SCAN single point with band energies (10 atoms, 98 k-points, bands at 5 k-points): 3 s on 4 vCPUs (Intel Xeon).", "Together these used 46 vCPU-minutes."]}}